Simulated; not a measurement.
{"material": "amorphous SiO₂/largely crystalline HfO₂ with an oxide layer of 75% Ce and 25% V", "family": "dipole layers between amorphous silica and largely crystalline hafnia", "design": {"dopant": "V", "codopant": "Ce", "share": 75}, "added_cations_1e14_per_cm2": {"Ce": 5.44, "V": 1.81}, "method": "Learned potentials made this structure. NEP89 quenched the two films, and PET-MAD relaxed them, and then, with every mass set to 25 u, melted the middle of the stack at 5000 K, held it at 3200 K for 4.5 ps, cooled it to 1400 K in 9 ps and then to 100 K, and relaxed it. r²SCAN at 500 eV (PAW, Γ point, dipole correction) then relaxed it for up to 12 steps, towards 0.12 eV/Å. Atoms tagged 0 stayed where the potentials put them, and those tagged 2 moved as one body. The undoped stacks' and crystalline oxides' values were calculated beforehand in the DFT code, with the same PAW files. A threshold shift is the vacuum step of a blank, which is the same stack with a layer of HfO₂, less this stack's.", "check_against_measurements": "This method missed its check: for six elements, differences between mean shifts were 0.32 V off, where 0.25 was allowed and predicting no change gives 0.44. That supports a large change's direction, and not its size. The other quantities are unchecked. No measured shift was compared for Ce. No measured shift was compared for V.", "limits": "There is no silicon channel, gate metal or fixed charge, and the layer was put at the interface by hand. The potentials have no explicit long-range electrostatics. PET-MAD's energies favour large dipoles more than r²SCAN's do, so it probably exaggerates differences between layers. The slab's free faces can set its gap. The melt's height is fixed by an assumed volume for each oxide, which the added thickness mostly repeats.", "note": "This is one small glass. Its step scatters from glass to glass by 0.6 to 1.2 V, depending on the layer, so only the mean of many is a prediction. A state's shares are as the DFT code divides it among the atoms, and another division would give other shares.", "zero_of_the_shifts": "The blank only adds HfO₂ to HfO₂, which should shift nothing, yet its vacuum step lies 0.26 ± 0.05 V from that of the stack with no layer, for an unknown cause. So the zero of these shifts is unsure by about that much, and those from the blank were mostly more negative than the measured ones.", "threshold_shift_of_all_cells_V": {"mean": -0.461, "standard_error": 0.061, "cells": 122, "mean_from_the_stack_with_no_layer": -0.198}, "r2SCAN": {"vacuum_step_hafnia_less_silica_eV": -0.568, "slab_gap_eV": 0.721, "highest_filled_state_shares": {"O": 0.95, "Si": 0.0, "Hf": 0.05, "Ce": 0.0, "V": 0.0}, "lowest_empty_state_shares": {"O": 0.03, "Si": 0.0, "Hf": 0.0, "Ce": 0.97, "V": 0.0}, "threshold_shift_V": -0.814, "largest_force_left_eV_per_angstrom": 0.748, "dopants": {"Ce": {"effective_coordination_number": 4.64, "oxygen_bond_angstrom": 2.229, "share_of_its_oxygens_on_Si": 0.48, "share_of_its_oxygens_on_Hf": 0.44}, "V": {"effective_coordination_number": 3.86, "oxygen_bond_angstrom": 1.717, "share_of_its_oxygens_on_Si": 0.5, "share_of_its_oxygens_on_Hf": 0.38}}, "Si_O_Si_bridges": 40, "oxygens_on_one_Si": 16, "O_O_bonds": 0}, "structure_from_the_learned_potentials": {"cell_angstrom": [10.5, 10.5, 30.0], "elements": "O O O O O O O O Si O Si O O O Si O Si O O Si O Si O O Si Si Si O O O Si O O O Si O Si O O O Si O O O O O O O O Si Si Si Si O Si O O O O Si O O Si O Si O Si O O O Si Si Hf O O Hf Hf O O O O Hf O O O O O Hf O Hf O O O O Hf O O Hf O Hf O Hf O O O O O O Hf O O O O Hf Hf Hf O Hf O O Hf O O O Hf O Hf O O O Hf Hf O O Hf O Hf O O O Hf O Hf O O O O O O O Ce O Ce O Ce O O Ce O O V O V Ce O O O Ce O", "tags": "0010101011011011001010000001111001010101011010001010001011110011101010112121222212122121111211212112121222112222121121221121221221221121111212111111111111111111111111111", "positions_angstrom": [[5.346, 7.885, 5.628], [6.791, 5.822, 6.029], [7.749, 10.05, 10.555], [0.037, 2.566, 6.844], [5.051, 0.427, 17.231], [3.437, 4.273, 8.263], [7.3, 6.297, 14.436], [1.665, 0.792, 5.876], [8.737, 2.544, 14.701], [9.535, 1.318, 9.856], [1.586, 2.216, 6.638], [7.031, 4.534, 9.784], [3.093, 7.202, 12.04], [2.336, 8.826, 7.374], [7.979, 0.862, 9.622], [9.704, 5.325, 10.056], [7.77, 0.373, 6.476], [4.191, 5.452, 6.004], [7.762, 7.828, 12.146], [1.474, 7.513, 7.851], [6.509, 9.206, 18.882], [8.383, 5.905, 6.298], [7.542, 0.557, 8.072], [5.347, 9.317, 7.824], [9.937, 8.491, 6.088], [5.214, 8.133, 8.939], [2.143, 9.734, 6.013], [2.584, 0.786, 13.173], [7.777, 0.611, 17.754], [3.89, 8.35, 9.82], [0.617, 8.88, 12.134], [5.153, 6.782, 8.024], [8.458, 3.424, 8.163], [4.313, 9.609, 12.156], [2.932, 2.97, 9.078], [5.821, 3.56, 11.872], [5.375, 6.476, 6.426], [7.786, 2.691, 16.029], [8.534, 5.994, 7.923], [1.795, 3.119, 14.89], [9.028, 3.075, 6.665], [1.892, 2.976, 10.274], [0.194, 7.347, 11.717], [8.937, 9.77, 6.177], [9.307, 7.765, 14.358], [9.098, 7.178, 5.551], [3.725, 9.862, 5.572], [1.899, 6.135, 7.071], [1.857, 9.347, 11.126], [8.52, 4.809, 9.033], [7.772, 8.456, 10.666], [2.922, 4.879, 6.832], [5.168, 9.394, 6.196], [10.449, 7.977, 7.542], [4.123, 0.216, 13.386], [0.84, 8.941, 5.309], [6.45, 7.929, 9.917], [4.526, 2.785, 9.72], [9.089, 7.909, 9.877], [6.057, 2.782, 13.269], [6.382, 10.398, 5.763], [2.355, 1.893, 8.024], [3.349, 8.667, 11.289], [6.946, 1.947, 10.173], [7.786, 7.719, 13.766], [8.192, 1.866, 5.968], [6.023, 3.261, 10.288], [2.261, 3.598, 6.04], [1.213, 7.067, 9.404], [8.988, 4.465, 5.813], [10.285, 6.867, 10.194], [0.727, 3.885, 13.975], [3.862, 2.434, 24.266], [1.792, 0.763, 21.011], [2.572, 4.187, 24.636], [0.044, 8.078, 19.271], [1.196, 4.186, 23.166], [0.074, 9.436, 22.87], [7.854, 5.929, 22.675], [7.848, 9.431, 22.675], [4.216, 9.993, 14.828], [3.858, 9.434, 24.267], [3.996, 10.36, 19.458], [5.327, 5.935, 22.868], [5.012, 7.684, 24.687], [9.75, 2.622, 18.14], [2.6, 9.434, 22.683], [3.098, 10.188, 17.541], [6.715, 0.427, 20.909], [0.426, 4.216, 18.954], [4.749, 3.628, 17.436], [7.818, 7.683, 24.628], [2.144, 2.998, 18.7], [6.933, 8.97, 14.34], [1.195, 7.687, 23.168], [1.357, 7.806, 21.043], [2.567, 0.684, 24.638], [2.686, 9.437, 20.626], [3.498, 5.312, 16.135], [3.864, 5.934, 24.264], [9.49, 9.726, 19.543], [6.447, 4.186, 23.161], [4.625, 2.224, 19.891], [10.259, 7.687, 24.691], [5.014, 4.185, 24.689], [2.57, 7.687, 24.639], [6.905, 2.74, 18.78], [1.319, 4.112, 20.916], [9.107, 9.434, 24.259], [2.604, 5.938, 22.683], [0.076, 2.436, 22.87], [5.323, 9.436, 22.871], [6.566, 7.593, 20.945], [9.108, 2.435, 24.26], [5.875, 0.813, 19.111], [2.752, 2.554, 20.595], [5.01, 0.685, 24.691], [2.765, 3.442, 16.75], [7.817, 0.687, 24.624], [10.257, 0.685, 24.688], [2.755, 6.07, 20.567], [2.51, 1.382, 16.599], [7.82, 4.188, 24.637], [8.039, 5.168, 16.798], [6.44, 0.686, 23.159], [7.85, 2.443, 22.676], [5.384, 7.49, 19.003], [0.079, 5.937, 22.875], [10.261, 4.184, 24.69], [1.75, 9.202, 18.841], [1.193, 0.686, 23.166], [9.108, 5.933, 24.262], [5.546, 3.738, 14.472], [9.05, 7.439, 20.451], [6.442, 7.686, 23.158], [1.318, 6.15, 19.148], [5.284, 4.138, 19.409], [4.025, 8.358, 17.486], [6.126, 7.268, 16.854], [2.602, 2.432, 22.684], [7.833, 5.779, 20.571], [5.324, 2.436, 22.87], [7.855, 9.239, 20.514], [6.54, 4.286, 21.063], [5.251, 1.368, 13.239], [1.127, 5.505, 13.851], [3.928, 7.766, 20.505], [1.73, 9.411, 16.206], [1.093, 4.734, 17.029], [3.125, 7.197, 14.707], [9.398, 6.169, 15.796], [3.835, 4.37, 20.819], [5.982, 9.293, 16.172], [9.77, 1.33, 14.878], [1.286, 0.462, 14.938], [6.511, 5.8, 18.987], [3.932, 5.908, 18.795], [5.951, 5.133, 16.015], [10.422, 7.389, 17.353], [9.26, 4.795, 19.732], [2.134, 6.97, 13.487], [10.254, 10.195, 12.292], [8.158, 2.226, 17.702], [0.65, 1.511, 11.219], [1.328, 8.546, 13.59], [0.452, 3.083, 12.608], [7.676, 2.484, 13.477], [2.376, 6.773, 17.104], [9.691, 3.945, 14.649]]}, "structure_after_r2SCAN": {"cell_angstrom": [10.5, 10.5, 30.0], "elements": "O O O O O O O O Si O Si O O O Si O Si O O Si O Si O O Si Si Si O O O Si O O O Si O Si O O O Si O O O O O O O O Si Si Si Si O Si O O O O Si O O Si O Si O Si O O O Si Si Hf O O Hf Hf O O O O Hf O O O O O Hf O Hf O O O O Hf O O Hf O Hf O Hf O O O O O O Hf O O O O Hf Hf Hf O Hf O O Hf O O O Hf O Hf O O O Hf Hf O O Hf O Hf O O O Hf O Hf O O O O O O O Ce O Ce O Ce O O Ce O O V O V Ce O O O Ce O", "tags": "0010101011011011001010000001111001010101011010001010001011110011101010112121222212122121111211212112121222112222121121221121221221221121111212111111111111111111111111111", "positions_angstrom": [[5.346, 7.885, 5.628], [6.791, 5.822, 6.029], [7.734, 10.07, 10.568], [0.037, 2.566, 6.844], [4.319, 0.401, 17.317], [3.437, 4.273, 8.263], [6.779, 6.493, 14.489], [1.665, 0.792, 5.876], [8.582, 2.622, 14.674], [9.522, 1.299, 9.888], [1.586, 2.216, 6.638], [7.02, 4.543, 9.765], [3.12, 7.135, 11.887], [2.336, 8.826, 7.374], [7.963, 0.87, 9.628], [9.698, 5.312, 10.052], [7.77, 0.373, 6.476], [4.191, 5.452, 6.004], [7.618, 8.001, 12.289], [1.474, 7.513, 7.851], [5.801, 9.262, 18.997], [8.383, 5.905, 6.298], [7.542, 0.557, 8.072], [5.347, 9.317, 7.824], [9.937, 8.491, 6.088], [5.214, 8.133, 8.939], [2.143, 9.734, 6.013], [2.346, 0.95, 12.912], [7.062, 0.653, 17.877], [3.844, 8.388, 9.738], [0.654, 8.765, 12.224], [5.153, 6.782, 8.024], [8.458, 3.424, 8.163], [4.165, 9.673, 12.091], [2.932, 2.97, 9.078], [5.723, 3.634, 11.832], [5.375, 6.476, 6.426], [7.841, 2.573, 16.115], [8.534, 5.994, 7.923], [1.48, 3.151, 14.904], [9.028, 3.075, 6.665], [1.912, 2.91, 10.296], [0.136, 7.291, 11.76], [8.937, 9.77, 6.177], [8.984, 7.646, 14.576], [9.098, 7.178, 5.551], [3.725, 9.862, 5.572], [1.899, 6.135, 7.071], [1.773, 9.259, 11.102], [8.52, 4.809, 9.033], [7.708, 8.484, 10.756], [2.922, 4.879, 6.832], [5.168, 9.394, 6.196], [10.449, 7.977, 7.542], [3.852, 0.349, 13.22], [0.84, 8.941, 5.309], [6.395, 7.953, 9.984], [4.533, 2.769, 9.679], [9.006, 7.874, 9.975], [5.808, 2.888, 13.268], [6.382, 10.398, 5.763], [2.355, 1.893, 8.024], [3.288, 8.644, 11.21], [6.948, 1.97, 10.193], [7.495, 7.86, 13.912], [8.192, 1.866, 5.968], [6.008, 3.28, 10.272], [2.261, 3.598, 6.04], [1.161, 7.076, 9.405], [8.988, 4.465, 5.813], [10.249, 6.862, 10.225], [0.531, 3.972, 13.905], [3.093, 2.47, 24.376], [1.053, 0.797, 21.1], [1.804, 4.224, 24.746], [-0.755, 8.048, 19.453], [0.428, 4.222, 23.276], [-0.695, 9.473, 22.979], [7.085, 5.966, 22.785], [7.08, 9.467, 22.784], [3.7, 10.193, 14.689], [3.09, 9.47, 24.376], [3.282, 10.369, 19.611], [4.558, 5.971, 22.978], [4.244, 7.72, 24.797], [9.003, 2.537, 18.624], [1.832, 9.471, 22.793], [2.384, 10.205, 17.722], [5.968, 0.498, 20.998], [-0.339, 4.241, 19.104], [3.963, 3.779, 17.408], [7.05, 7.719, 24.737], [1.401, 3.001, 18.809], [6.713, 9.14, 14.553], [0.427, 7.723, 23.278], [0.59, 7.83, 21.155], [1.799, 0.721, 24.747], [1.905, 9.466, 20.744], [2.536, 5.471, 16.295], [3.095, 5.97, 24.374], [8.744, 9.725, 19.634], [5.679, 4.222, 23.271], [3.876, 2.289, 19.873], [9.49, 7.723, 24.801], [4.246, 4.221, 24.798], [1.802, 7.724, 24.749], [6.137, 2.814, 18.713], [0.564, 4.148, 21.02], [8.338, 9.47, 24.368], [1.835, 5.974, 22.792], [-0.692, 2.473, 22.98], [4.554, 9.473, 22.981], [5.803, 7.646, 21.052], [8.34, 2.472, 24.369], [5.172, 0.872, 19.187], [2.038, 2.588, 20.7], [4.241, 0.722, 24.8], [2.009, 3.476, 16.886], [7.048, 0.723, 24.733], [9.488, 0.722, 24.797], [2.042, 6.09, 20.692], [1.798, 1.356, 16.68], [7.051, 4.224, 24.746], [7.003, 5.006, 16.706], [5.671, 0.722, 23.268], [7.082, 2.48, 22.785], [4.629, 7.582, 19.155], [-0.689, 5.974, 22.984], [9.493, 4.22, 24.799], [1.0, 9.147, 18.919], [0.425, 0.722, 23.276], [8.34, 5.97, 24.371], [5.146, 3.822, 14.414], [8.298, 7.518, 20.716], [5.674, 7.722, 23.267], [0.619, 6.183, 19.248], [4.559, 4.216, 19.442], [3.311, 8.376, 17.618], [5.483, 7.398, 16.9], [1.833, 2.468, 22.794], [7.055, 5.862, 20.666], [4.556, 2.473, 22.98], [7.111, 9.3, 20.648], [5.81, 4.327, 21.113], [5.021, 1.456, 13.158], [1.249, 5.469, 13.679], [3.165, 7.804, 20.637], [1.311, 9.31, 16.195], [0.228, 4.68, 17.152], [3.651, 6.893, 14.462], [8.621, 6.057, 15.999], [3.11, 4.39, 20.905], [5.338, 9.349, 16.184], [9.675, 1.455, 14.574], [1.078, 0.392, 14.816], [5.772, 5.919, 19.081], [3.219, 5.958, 18.919], [5.072, 5.361, 15.899], [9.563, 7.344, 17.531], [8.488, 5.081, 19.576], [2.376, 6.837, 13.45], [10.331, 10.088, 12.534], [7.539, 2.242, 17.829], [0.61, 1.526, 11.308], [1.518, 8.375, 13.616], [0.277, 3.216, 12.512], [7.4, 2.596, 13.573], [1.551, 6.917, 17.304], [9.468, 4.082, 14.554]]}, "run_times": ["melt and quench of 2 cells with the learned potential PET-MAD, 64 runs (169 atoms): 2,076 to 7,426 s each on 4 vCPUs (AMD EPYC, Intel Xeon).", "r²SCAN relaxation, 126 runs (169 atoms): 527 to 4,284 s each on 16 vCPUs (AMD EPYC, Intel Xeon).", "HSE06 single point, 4 runs (169 atoms): 1,064 to 1,341 s each on 16 vCPUs (AMD EPYC, Intel Xeon).", "r²SCAN relaxation, with no result as it passed its time limit: 21,604 s on 16 vCPUs (Intel Xeon)."]}